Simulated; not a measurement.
{"formula": "Ca2Cu4Sn3Ge", "space_group": "P-4m2", "property": "optical response and colour of a metal", "method": {"name": "r²SCAN", "program": "dft", "known_error": "In our tests on 21 metals, its reflectance near 633 nm missed the measured one by 4 percentage points in the median, but by 19 to 28 in copper, TiN and AuAl₂, and in an earlier test by 38 in VN."}, "notes": ["The spectrum is that of independent particles, without local fields or spin–orbit coupling. The free electrons' damping isn't calculated, but taken as 0.1 eV. The transitions between bands are smeared by 0.1 eV, and their lifetimes, which would smooth peaks and dips, are left out.", "A reflectance is a flat surface's at normal incidence, and the colour is that of its mirror reflection in daylight. They and ε are means over polarisations. The film is free-standing and has that mean ε, and the sunlight is AM1.5G. The sphere is far smaller than the wavelength, and a value for a range is a mean over photon energy. The dip is the lowest clear local minimum from 390 to 750 nm, and its place is only rough.", "r²SCAN puts the filled d bands of Cu too high, so any transitions from them begin too low, in a true metal by some tenths of an eV.", "The lowest plasmon is taken as the first energy at which ε₁ rises through zero with an ε₂ under 2, or under 5 if that zero is sharp. The strongest peak of energy loss can lie far higher. Over 8 eV ε₁ often grazes zero, so the plasmon can be many eV wide, and another zero could have counted. Its energy hasn't been tested against measurement."], "structure": {"cell": {"a": 4.337, "c": 10.7}, "sites": [["Ca", "2g", 0, 0.5, 0.248], ["Cu", "1a", 0, 0, 0], ["Cu", "1b", 0.5, 0.5, 0], ["Cu", "2g", 0, 0.5, 0.63], ["Sn", "1c", 0.5, 0.5, 0.5], ["Sn", "2g", 0, 0.5, 0.8676], ["Ge", "1d", 0, 0, 0.5]], "relaxed_in": "r²SCAN", "starting_structure": "a calculated one from the Alexandria database"}, "values": {"unscreened_plasma_energy_of_free_electrons_eV": 5.75, "least_unscreened_plasma_energy_over_polarisations_eV": 5.1, "polarisation_of_plasmon_and_onset": "across c", "lowest_plasmon_eV": 12.97, "interband_onset_eV": null, "reflectance_percent": {"450 nm": 41, "550 nm": 44, "633 nm": 64, "650 nm": 67}, "permittivity_at_633_nm": {"ε1": -7.7, "ε2": 7.7}, "dip_in_reflectance": {"wavelength_nm": 510, "reflectance_percent": 36}, "interband_ε2": {"0.5 eV": 51, "0.75 eV": 35, "1 eV": 22, "1.25 eV": 26, "1.5 eV": 14, "2 eV": 7.2, "3 eV": 11, "5 eV": 6.0}, "plasmonic_quality_−ε1/ε2_at_633_nm": 0.99, "colour_CIELAB": {"L*": 75, "a*": 16, "b*": 8, "C*": 18}, "sunlight_absorbed_by_an_opaque_piece_percent": 34, "daylight_through_a_10_nm_film_percent": 49, "width_of_hyperbolic_range_eV": 0.0, "absorption_of_a_small_sphere_in_water_um2_per_um3": {"400 to 700 nm": 24, "700 to 1350 nm": 4.6}, "mean_interband_ε2_from_800_to_2500_nm": 28}, "ground_state": {"method": "r²SCAN", "program": "dft", "energy_above_hull_meV_per_atom": 58, "magnetic_order": "none"}, "notes_on_the_results": {"notes": ["The free electrons' plasma energy is 5.75 eV (6.0 across c and 5.1 along c). The plasmon is given for light polarised across c, where the crystal conducts best. That polarisation's ε₁ first rises through zero at 2.43 eV, but with an ε₂ of 7.9 that is too damped to count as a plasmon. The lowest zero that is sharp, or has little loss, is the plasmon at 12.97 eV.", "Up to 8 eV, the mean ε₂ of the transitions between bands has a local peak of 12 at 3.4 eV. For light polarised across c, the ε₂ of the transitions between bands is already over 1 at 0.3 eV, the lowest energy that is looked at, so no onset is given. A clear window, in which it stays under 1 just above the plasmon, is looked for only where the plasmon lies under 5 eV.", "At 633 nm, by axis, ε is −9.1 + 8.2i across c and −4.9 + 6.9i along c. Depending on the polarisation, it reflects 68% across c and 56% along c, a contrast of 12 points.", "Between 0.5 and 5 eV, a small sphere of it in water absorbs with its most prominent peak at 2.24 eV, where its cross-section for each volume is 36 μm² per μm³ and ε is −3.6 + 6.3i for the polarisation that absorbs most. By 5 eV that cross-section has risen further, to 88. The sphere's plasmon needs ε₁ near −3.5 and a small ε₂.", "From 2.98 eV to 3.55 eV, ε₁ is negative for one polarisation and positive for another, and that is the widest of several such stretches. But to count as hyperbolic it has to be larger in size than ε₂ in both, and no such range is 0.05 eV wide. Within that stretch it comes nearest at 3.40 eV, where ε is −1.7 + 11i across c and 2.0 + 13i along c."]}, "run_times": {"this_property": ["r²SCAN single point with independent-particle optics (10 atoms, 294 k-points, 147-point k-mesh for the optics, 146 bands, k·p interpolation between the k-points): 1.9 min on 4 vCPUs (AMD EPYC)."]}}